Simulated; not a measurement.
{"formula": "SrCu2In3", "space_group": "P6/mmm", "property": "optical response and colour of a metal", "method": {"name": "r²SCAN", "program": "dft", "known_error": "In our tests on 21 metals, its reflectance near 633 nm missed the measured one by 4 percentage points in the median, but by 19 to 28 in copper, TiN and AuAl₂, and in an earlier test by 38 in VN."}, "notes": ["The spectrum is that of independent particles, without local fields or spin–orbit coupling. The free electrons' damping isn't calculated, but taken as 0.1 eV. The transitions between bands are smeared by 0.1 eV, and their lifetimes, which would smooth peaks and dips, are left out.", "A reflectance is a flat surface's at normal incidence, and the colour is that of its mirror reflection in daylight. They and ε are means over polarisations. The film is free-standing and has that mean ε, and the sunlight is AM1.5G. The sphere is far smaller than the wavelength, and a value for a range is a mean over photon energy.", "r²SCAN puts the filled d bands of Cu too high, so any transitions from them begin too low, in a true metal by some tenths of an eV.", "The lowest plasmon is taken as the first energy at which ε₁ rises through zero with an ε₂ under 2, or under 5 if that zero is sharp. The strongest peak of energy loss can lie far higher. Over 8 eV ε₁ often grazes zero, so the plasmon can be many eV wide, and another zero could have counted. Its energy hasn't been tested against measurement."], "structure": {"cell": {"a": 5.977, "c": 4.265}, "sites": [["Sr", "1a", 0, 0, 0], ["Cu", "2c", "1/3", "2/3", 0], ["In", "3g", 0.5, 0, 0.5]], "relaxed_in": "r²SCAN", "starting_structure": "a calculated one from the Alexandria database"}, "values": {"unscreened_plasma_energy_of_free_electrons_eV": 5.87, "polarisation_of_plasmon_and_onset": "none, as they are those of the mean ε", "lowest_plasmon_eV": 11.65, "interband_onset_eV": null, "reflectance_percent": {"450 nm": 60, "550 nm": 65, "633 nm": 65, "650 nm": 66}, "permittivity_at_633_nm": {"ε1": -10, "ε2": 17}, "interband_ε2": {"0.5 eV": 13, "0.75 eV": 22, "1 eV": 45, "1.25 eV": 46, "1.5 eV": 27, "2 eV": 17, "3 eV": 10, "5 eV": 4.8}, "plasmonic_quality_−ε1/ε2_at_633_nm": 0.58, "colour_CIELAB": {"L*": 84, "a*": 0, "b*": 4, "C*": 4}, "sunlight_absorbed_by_an_opaque_piece_percent": 32, "daylight_through_a_10_nm_film_percent": 26, "width_of_hyperbolic_range_eV": 0.0, "absorption_of_a_small_sphere_in_water_um2_per_um3": {"400 to 700 nm": 18, "700 to 1350 nm": 3.7}, "mean_interband_ε2_from_800_to_2500_nm": 33}, "ground_state": {"method": "r²SCAN", "program": "dft", "energy_above_hull_meV_per_atom": 95, "magnetic_order": "none"}, "notes_on_the_results": {"notes": ["The free electrons' plasma energy is 5.87 eV (5.8 across c and 6.0 along c). With the transitions between bands, the lowest plasmon lies at 11.65 eV, where the mean ε₁ rises through zero and ε₂, with the free electrons' part, is 0.47.", "Up to 8 eV, the mean ε₂ of the transitions between bands has a local peak of 50 at 1.1 eV. It is already over 1 at 0.3 eV, the lowest energy that is looked at, so no onset is given. A clear window, in which it stays under 1 just above the plasmon, is looked for only where the plasmon lies under 5 eV.", "At 633 nm, depending on the polarisation, it reflects 63% across c and 68% along c, a contrast of 5 points.", "Between 0.5 and 5 eV, a small sphere of it in water absorbs with its most prominent peak at 2.48 eV, where its cross-section for each volume is 23 μm² per μm³ and ε is −3.3 + 6.3i for the polarisation that absorbs most. By 5 eV that cross-section has risen further, to 105. The sphere's plasmon needs ε₁ near −3.5 and a small ε₂.", "From 2.59 eV to 2.76 eV, ε₁ is negative for one polarisation and positive for another, and that is the widest of several such stretches. But to count as hyperbolic it has to be larger in size than ε₂ in both, and no such range is 0.05 eV wide. Within that stretch it comes nearest at 2.64 eV, where ε is −11 + 13i across c and 0.68 + 9.6i along c."]}, "run_times": {"this_property": ["r²SCAN single point with independent-particle optics (6 atoms, 640 k-points, 89 bands, k·p interpolation between the k-points): 70 s on 4 vCPUs (Intel Xeon)."]}}